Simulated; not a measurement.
{"material": "amorphous Al₂O₃ on GaN", "family": "amorphous insulators on GaN and silicon carbide", "design": {"channel": "GaN", "host": "Al", "guest": "Al", "share": 0.1, "nitrogen": 0}, "what": "one periodic stack of amorphous Al₂O₃ and GaN(0001), with two interfaces", "formula": "Al52Ga120H18N120O87", "method": "Quenched from the melt with the learned potential PET-MAD, and partly relaxed in r²SCAN with the channel's inner planes held. The barriers use this stack's line-up, HSE06 edges for the channel, and dielectric-dependent PBE0 edges for the vibrating glass. The channel is two mirrored halves, whose backs are capped with hydrogen and face each other across a gap.", "check_against_measurements": {"summary": "Barriers for holes were compared with 18 photoemission values from three groups, mostly of simple oxides on GaN. A change of insulator within one group's values was 0.63 eV off, against 1.03 eV for predicting no change, but among the metal oxides alone it was hardly better than predicting no change. Barriers for electrons failed the same check (1.6 eV off, no better than no change), and oxynitrides, the interface's own dipole and the other properties are unchecked.", "properties": {"barrier for holes": {"bar": "missed, with an error in a change of 0.63 eV, where 0.5 was allowed and predicting no change gives 1.03", "least_change_taken_as_resolved": "0.65 eV"}}, "failed": {"barrier for electrons": "an error in a change of 1.63 eV, against a bar of 0.50 and 1.60 for predicting no change"}}, "caveats": ["The hybrid's gaps of these glasses can miss those of real films by about 2 eV either way. Silica's is 9.9 eV against a measured 8.9 (Afanas'ev and Stesmans, 2000), and MgO's barriers on GaN are 2.3 eV for holes and 0.1 for electrons, against a measured 1.2 and 2.8 (Supardan and colleagues, 2019)."], "caution": "Some of these results are doubtful; see the notes after them.", "against_photoemission": "In this design's mean, the insulator's conduction edge over the channel's valence edge is 0.30 eV above the median of 3 series of measurements (whose values span 0.8 eV), and the barrier for holes is within 0.1 eV of the median of 2 series of measurements (whose values span 0.8 eV).", "quench_ps": 13.8, "barriers_ev": {"electrons": 3.339, "holes": 0.756}, "r2scan_gap_at_one_k_point_ev": 1.164, "largest_force_left_ev_angstrom": 0.044, "structure_from_learned_potential": {"lattice_angstrom": [[9.567, 5.524, 0.0], [-9.567, 5.524, 0.0], [0.0, 0.0, 46.686]], "sites_fractional": [["Ga", 0.9996, 0.506, 0.6018], ["Ga", 0.1644, 0.8437, 0.5994], ["Ga", 0.0029, 0.0084, 0.599], ["Ga", 0.1666, 0.3349, 0.6], ["Ga", 0.3322, 0.6681, 0.5994], ["Ga", 0.3386, 0.1682, 0.5984], ["Ga", 0.5004, 0.5014, 0.5978], ["Ga", 0.6659, 0.8404, 0.6009], ["Ga", 0.4888, 0.9945, 0.603], ["Ga", 0.6711, 0.3387, 0.6002], ["Ga", 0.8363, 0.6745, 0.5988], ["Ga", 0.8316, 0.1729, 0.6022], ["N", 0.166, 0.6729, 0.5882], ["N", 0.3325, 0.0009, 0.5854], ["N", 0.1715, 0.1713, 0.5869], ["N", 0.3317, 0.5011, 0.5862], ["N", 0.4995, 0.8355, 0.5874], ["N", 0.5043, 0.3364, 0.5859], ["N", 0.6659, 0.6722, 0.5873], ["N", 0.8333, 0.0075, 0.5872], ["N", 0.6588, 0.1641, 0.5887], ["N", 0.8348, 0.5051, 0.5866], ["N", 0.9999, 0.8419, 0.5848], ["N", 0.0013, 0.3395, 0.5879], ["Ga", 0.1661, 0.6672, 0.5456], ["Ga", 0.3337, 0.9997, 0.5445], ["Ga", 0.1673, 0.1671, 0.5448], ["Ga", 0.3327, 0.4999, 0.5446], ["Ga", 0.5004, 0.8342, 0.5454], ["Ga", 0.501, 0.3334, 0.5445], ["Ga", 0.6669, 0.668, 0.5451], ["Ga", 0.8331, 0.0011, 0.5453], ["Ga", 0.6649, 0.1655, 0.5462], ["Ga", 0.8336, 0.5004, 0.545], ["Ga", 0.0004, 0.8346, 0.5441], ["Ga", 0.9999, 0.3342, 0.5456], ["N", 0.0, 0.5, 0.5316], ["N", 0.1667, 0.8333, 0.5316], ["N", 0.0, 0.0, 0.5316], ["N", 0.1667, 0.3333, 0.5316], ["N", 0.3333, 0.6667, 0.5316], ["N", 0.3333, 0.1667, 0.5316], ["N", 0.5, 0.5, 0.5316], ["N", 0.6667, 0.8333, 0.5316], ["N", 0.5, 0.0, 0.5316], ["N", 0.6667, 0.3333, 0.5316], ["N", 0.8333, 0.6667, 0.5316], ["N", 0.8333, 0.1667, 0.5316], ["Ga", 0.0, 0.5, 0.4897], ["Ga", 0.1667, 0.8333, 0.4897], ["Ga", 0.0, 0.0, 0.4897], ["Ga", 0.1667, 0.3333, 0.4897], ["Ga", 0.3333, 0.6667, 0.4897], ["Ga", 0.3333, 0.1667, 0.4897], ["Ga", 0.5, 0.5, 0.4897], ["Ga", 0.6667, 0.8333, 0.4897], ["Ga", 0.5, 0.0, 0.4897], ["Ga", 0.6667, 0.3333, 0.4897], ["Ga", 0.8333, 0.6667, 0.4897], ["Ga", 0.8333, 0.1667, 0.4897], ["N", 0.1667, 0.6667, 0.476], ["N", 0.3333, 1.0, 0.476], ["N", 0.1667, 0.1667, 0.476], ["N", 0.3333, 0.5, 0.476], ["N", 0.5, 0.8333, 0.476], ["N", 0.5, 0.3333, 0.476], ["N", 0.6667, 0.6667, 0.476], ["N", 0.8333, 1.0, 0.476], ["N", 0.6667, 0.1667, 0.476], ["N", 0.8333, 0.5, 0.476], ["N", 0.0, 0.8333, 0.476], ["N", 1.0, 0.3333, 0.476], ["Ga", 0.1667, 0.6667, 0.4341], ["Ga", 0.3333, 1.0, 0.4341], ["Ga", 0.1667, 0.1667, 0.4341], ["Ga", 0.3333, 0.5, 0.4341], ["Ga", 0.5, 0.8333, 0.4341], ["Ga", 0.5, 0.3333, 0.4341], ["Ga", 0.6667, 0.6667, 0.4341], ["Ga", 0.8333, 1.0, 0.4341], ["Ga", 0.6667, 0.1667, 0.4341], ["Ga", 0.8333, 0.5, 0.4341], ["Ga", 0.0, 0.8333, 0.4341], ["Ga", 1.0, 0.3333, 0.4341], ["N", 0.0, 0.5, 0.4204], ["N", 0.1667, 0.8333, 0.4204], ["N", 0.0, 0.0, 0.4204], ["N", 0.1667, 0.3333, 0.4204], ["N", 0.3333, 0.6667, 0.4204], ["N", 0.3333, 0.1667, 0.4204], ["N", 0.5, 0.5, 0.4204], ["N", 0.6667, 0.8333, 0.4204], ["N", 0.5, 0.0, 0.4204], ["N", 0.6667, 0.3333, 0.4204], ["N", 0.8333, 0.6667, 0.4204], ["N", 0.8333, 0.1667, 0.4204], ["Ga", 0.0, 0.5, 0.3785], ["Ga", 0.1667, 0.8333, 0.3785], ["Ga", 0.0, 0.0, 0.3785], ["Ga", 0.1667, 0.3333, 0.3785], ["Ga", 0.3333, 0.6667, 0.3785], ["Ga", 0.3333, 0.1667, 0.3785], ["Ga", 0.5, 0.5, 0.3785], ["Ga", 0.6667, 0.8333, 0.3785], ["Ga", 0.5, 0.0, 0.3785], ["Ga", 0.6667, 0.3333, 0.3785], ["Ga", 0.8333, 0.6667, 0.3785], ["Ga", 0.8333, 0.1667, 0.3785], ["N", 0.1667, 0.6667, 0.3648], ["N", 0.3333, 1.0, 0.3648], ["N", 0.1667, 0.1667, 0.3648], ["N", 0.3333, 0.5, 0.3648], ["N", 0.5, 0.8333, 0.3648], ["N", 0.5, 0.3333, 0.3648], ["N", 0.6667, 0.6667, 0.3648], ["N", 0.8333, 1.0, 0.3648], ["N", 0.6667, 0.1667, 0.3648], ["N", 0.8333, 0.5, 0.3648], ["N", 0.0, 0.8333, 0.3648], ["N", 1.0, 0.3333, 0.3648], ["H", 0.3333, 1.0, 0.3429], ["H", 0.1667, 0.1667, 0.3429], ["H", 0.3333, 0.5, 0.3429], ["H", 0.5, 0.8333, 0.3429], ["H", 0.6667, 0.6667, 0.3429], ["H", 0.6667, 0.1667, 0.3429], ["H", 0.8333, 0.5, 0.3429], ["H", 0.0, 0.8333, 0.3429], ["H", 1.0, 0.3333, 0.3429], ["Ga", 0.9978, 0.4986, 0.9997], ["Ga", 0.1717, 0.8294, 0.9996], ["Ga", 0.0158, 0.9988, 0.9984], ["Ga", 0.1655, 0.3329, 0.9973], ["Ga", 0.3403, 0.6638, 0.9994], ["Ga", 0.3395, 0.1715, 0.0006], ["Ga", 0.5066, 0.4986, 0.0025], ["Ga", 0.6773, 0.836, 0.0014], ["Ga", 0.5017, 0.9989, 0.0016], ["Ga", 0.6701, 0.3341, 0.9999], ["Ga", 0.8444, 0.6678, 0.0001], ["Ga", 0.8363, 0.1653, 0.0038], ["N", 0.1709, 0.6608, 0.013], ["N", 0.3356, 0.0004, 0.0133], ["N", 0.171, 0.1718, 0.0127], ["N", 0.3338, 0.496, 0.0126], ["N", 0.5053, 0.8317, 0.0138], ["N", 0.5055, 0.333, 0.0153], ["N", 0.6759, 0.6691, 0.0135], ["N", 0.8463, 0.0012, 0.0138], ["N", 0.6673, 0.1656, 0.0142], ["N", 0.8347, 0.4989, 0.0147], ["N", 0.0081, 0.8325, 0.0145], ["N", 0.0036, 0.3344, 0.0137], ["Ga", 0.167, 0.6657, 0.0552], ["Ga", 0.3329, 0.9999, 0.0556], ["Ga", 0.1667, 0.1676, 0.055], ["Ga", 0.3323, 0.499, 0.0552], ["Ga", 0.5003, 0.8327, 0.0558], ["Ga", 0.5008, 0.3328, 0.0563], ["Ga", 0.6687, 0.6672, 0.0557], ["Ga", 0.8359, 0.9998, 0.0558], ["Ga", 0.6662, 0.1671, 0.0562], ["Ga", 0.8334, 0.4999, 0.0559], ["Ga", 0.001, 0.8334, 0.0557], ["Ga", 0.0018, 0.3346, 0.0557], ["N", 0.0, 0.5, 0.0693], ["N", 0.1667, 0.8333, 0.0693], ["N", 0.0, 0.0, 0.0693], ["N", 0.1667, 0.3333, 0.0693], ["N", 0.3333, 0.6667, 0.0693], ["N", 0.3333, 0.1667, 0.0693], ["N", 0.5, 0.5, 0.0693], ["N", 0.6667, 0.8333, 0.0693], ["N", 0.5, 0.0, 0.0693], ["N", 0.6667, 0.3333, 0.0693], ["N", 0.8333, 0.6667, 0.0693], ["N", 0.8333, 0.1667, 0.0693], ["Ga", 0.0, 0.5, 0.1113], ["Ga", 0.1667, 0.8333, 0.1113], ["Ga", 0.0, 0.0, 0.1113], ["Ga", 0.1667, 0.3333, 0.1113], ["Ga", 0.3333, 0.6667, 0.1113], ["Ga", 0.3333, 0.1667, 0.1113], ["Ga", 0.5, 0.5, 0.1113], ["Ga", 0.6667, 0.8333, 0.1113], ["Ga", 0.5, 0.0, 0.1113], ["Ga", 0.6667, 0.3333, 0.1113], ["Ga", 0.8333, 0.6667, 0.1113], ["Ga", 0.8333, 0.1667, 0.1113], ["N", 0.1667, 0.6667, 0.125], ["N", 0.3333, 1.0, 0.125], ["N", 0.1667, 0.1667, 0.125], ["N", 0.3333, 0.5, 0.125], ["N", 0.5, 0.8333, 0.125], ["N", 0.5, 0.3333, 0.125], ["N", 0.6667, 0.6667, 0.125], ["N", 0.8333, 1.0, 0.125], ["N", 0.6667, 0.1667, 0.125], ["N", 0.8333, 0.5, 0.125], ["N", 0.0, 0.8333, 0.125], ["N", 1.0, 0.3333, 0.125], ["Ga", 0.1667, 0.6667, 0.1669], ["Ga", 0.3333, 1.0, 0.1669], ["Ga", 0.1667, 0.1667, 0.1669], ["Ga", 0.3333, 0.5, 0.1669], ["Ga", 0.5, 0.8333, 0.1669], ["Ga", 0.5, 0.3333, 0.1669], ["Ga", 0.6667, 0.6667, 0.1669], ["Ga", 0.8333, 1.0, 0.1669], ["Ga", 0.6667, 0.1667, 0.1669], ["Ga", 0.8333, 0.5, 0.1669], ["Ga", 0.0, 0.8333, 0.1669], ["Ga", 1.0, 0.3333, 0.1669], ["N", 0.0, 0.5, 0.1806], ["N", 0.1667, 0.8333, 0.1806], ["N", 0.0, 0.0, 0.1806], ["N", 0.1667, 0.3333, 0.1806], ["N", 0.3333, 0.6667, 0.1806], ["N", 0.3333, 0.1667, 0.1806], ["N", 0.5, 0.5, 0.1806], ["N", 0.6667, 0.8333, 0.1806], ["N", 0.5, 0.0, 0.1806], ["N", 0.6667, 0.3333, 0.1806], ["N", 0.8333, 0.6667, 0.1806], ["N", 0.8333, 0.1667, 0.1806], ["Ga", 0.0, 0.5, 0.2225], ["Ga", 0.1667, 0.8333, 0.2225], ["Ga", 0.0, 0.0, 0.2225], ["Ga", 0.1667, 0.3333, 0.2225], ["Ga", 0.3333, 0.6667, 0.2225], ["Ga", 0.3333, 0.1667, 0.2225], ["Ga", 0.5, 0.5, 0.2225], ["Ga", 0.6667, 0.8333, 0.2225], ["Ga", 0.5, 0.0, 0.2225], ["Ga", 0.6667, 0.3333, 0.2225], ["Ga", 0.8333, 0.6667, 0.2225], ["Ga", 0.8333, 0.1667, 0.2225], ["N", 0.1667, 0.6667, 0.2362], ["N", 0.3333, 1.0, 0.2362], ["N", 0.1667, 0.1667, 0.2362], ["N", 0.3333, 0.5, 0.2362], ["N", 0.5, 0.8333, 0.2362], ["N", 0.5, 0.3333, 0.2362], ["N", 0.6667, 0.6667, 0.2362], ["N", 0.8333, 1.0, 0.2362], ["N", 0.6667, 0.1667, 0.2362], ["N", 0.8333, 0.5, 0.2362], ["N", 0.0, 0.8333, 0.2362], ["N", 1.0, 0.3333, 0.2362], ["H", 0.3333, 1.0, 0.2581], ["H", 0.1667, 0.1667, 0.2581], ["H", 0.3333, 0.5, 0.2581], ["H", 0.5, 0.8333, 0.2581], ["H", 0.6667, 0.6667, 0.2581], ["H", 0.6667, 0.1667, 0.2581], ["H", 0.8333, 0.5, 0.2581], ["H", 0.0, 0.8333, 0.2581], ["H", 1.0, 0.3333, 0.2581], ["Al", 0.8271, 0.4538, 0.6632], ["Al", 0.577, 0.7338, 0.8498], ["O", 0.9311, 0.0676, 0.8736], ["O", 0.6964, 0.8648, 0.6406], ["O", 0.6008, 0.7039, 0.9176], ["O", 0.5334, 0.8643, 0.8609], ["Al", 0.5765, 0.0924, 0.7764], ["Al", 0.9406, 0.882, 0.7549], ["O", 0.3527, 0.3334, 0.7285], ["Al", 0.8523, 0.9183, 0.8484], ["O", 0.8771, 0.806, 0.9179], ["O", 0.2254, 0.3098, 0.8756], ["O", 0.0893, 0.9379, 0.776], ["O", 0.2032, 0.1228, 0.6801], ["O", 0.3764, 0.6789, 0.9577], ["O", 0.91, 0.2889, 0.9094], ["O", 0.8822, 0.2466, 0.7388], ["O", 0.2048, 0.7603, 0.6752], ["O", 0.1289, 0.1606, 0.9174], ["O", 0.4229, 0.2941, 0.8467], ["O", 0.5612, 0.475, 0.7706], ["O", 0.1829, 0.9392, 0.9182], ["O", 0.3814, 0.6178, 0.8692], ["Al", 0.6638, 0.8801, 0.6797], ["O", 0.4938, 0.8139, 0.6868], ["O", 0.2949, 0.471, 0.7753], ["Al", 0.676, 0.0157, 0.9496], ["O", 0.7332, 0.1486, 0.8607], ["Al", 0.217, 0.4638, 0.8632], ["Al", 0.0467, 0.7123, 0.6579], ["O", 0.2289, 0.7806, 0.8663], ["Al", 0.1354, 0.6657, 0.8369], ["O", 0.7125, 0.8727, 0.8247], ["O", 0.5742, 0.5032, 0.8736], ["O", 0.4358, 0.0472, 0.8641], ["O", 0.735, 0.766, 0.8693], ["O", 0.7561, 0.0495, 0.6937], ["Al", 0.3669, 0.5862, 0.8052], ["O", 0.52, 0.9963, 0.8113], ["O", 0.5078, 0.9758, 0.9609], ["Al", 0.2386, 0.1068, 0.9348], ["Al", 0.6464, 0.3603, 0.784], ["O", 0.9897, 0.0312, 0.6395], ["Al", 0.7561, 0.8561, 0.9268], ["O", 0.9398, 0.5613, 0.9109], ["O", 0.7043, 0.8777, 0.9622], ["O", 0.3781, 0.4434, 0.9185], ["Al", 0.3617, 0.7773, 0.6635], ["O", 0.4918, 0.7481, 0.7863], ["Al", 0.5025, 0.329, 0.6514], ["O", 0.003, 0.2204, 0.6865], ["O", 0.8913, 0.6182, 0.6814], ["Al", 0.3746, 0.7665, 0.8787], ["O", 0.9504, 0.0175, 0.7352], ["Al", 0.0076, 0.4727, 0.8935], ["O", 0.362, 0.2067, 0.9621], ["Al", 0.5725, 0.03, 0.8476], ["O", 0.8048, 0.3337, 0.6908], ["Al", 0.5635, 0.4638, 0.8357], ["O", 0.3861, 0.046, 0.6923], ["Al", 0.812, 0.6918, 0.7024], ["O", 0.8281, 0.2222, 0.6388], ["Al", 0.0825, 0.889, 0.8124], ["O", 0.0722, 0.505, 0.8573], ["Al", 0.4229, 0.021, 0.7285], ["O", 0.5988, 0.1459, 0.7351], ["O", 0.0377, 0.7206, 0.8197], ["O", 0.8183, 0.1655, 0.9636], ["O", 0.5143, 0.5905, 0.8249], ["O", 0.4096, 0.9296, 0.7612], ["Al", 0.9077, 0.1243, 0.7188], ["O", 0.0054, 0.9603, 0.833], ["Al", 0.9544, 0.3145, 0.9469], ["Al", 0.3299, 0.1803, 0.7073], ["O", 0.5117, 0.5008, 0.9637], ["O", 0.8705, 0.7264, 0.6364], ["O", 0.3055, 0.0801, 0.739], ["Al", 0.8494, 0.1912, 0.7765], ["Al", 0.1104, 0.121, 0.879], ["O", 0.2648, 0.2362, 0.7853], ["Al", 0.5214, 0.3595, 0.9416], ["O", 0.7359, 0.0016, 0.9155], ["O", 0.1853, 0.3309, 0.6402], ["Al", 0.826, 0.5097, 0.9414], ["O", 0.1947, 0.8051, 0.9612], ["Al", 0.0259, 0.8259, 0.9402], ["O", 0.2773, 0.6913, 0.8132], ["Al", 0.2788, 0.9393, 0.8869], ["Al", 0.7578, 0.3051, 0.7308], ["Al", 0.2861, 0.089, 0.7774], ["O", 0.3776, 0.5184, 0.687], ["O", 0.4707, 0.4613, 0.6367], ["O", 0.1224, 0.3358, 0.9565], ["Al", 0.1693, 0.3191, 0.7971], ["O", 0.2338, 0.4341, 0.8265], ["Al", 0.4005, 0.8389, 0.7931], ["Al", 0.676, 0.8527, 0.7875], ["O", 0.9455, 0.455, 0.9613], ["Al", 0.3069, 0.9958, 0.6583], ["O", 0.8945, 0.7274, 0.735], ["O", 0.1621, 0.472, 0.9035], ["O", 0.4154, 0.9306, 0.6397], ["Al", 0.349, 0.8237, 0.9463], ["O", 0.684, 0.4484, 0.8163], ["O", 0.6786, 0.5021, 0.9221], ["O", 0.676, 0.3811, 0.6403], ["Al", 0.1012, 0.1773, 0.6632], ["O", 0.3727, 0.8544, 0.91], ["O", 0.2697, 0.0115, 0.813], ["Al", 0.3369, 0.4898, 0.6524], ["O", 0.8984, 0.6732, 0.9621], ["O", 0.3849, 0.1625, 0.6368], ["O", 0.9952, 0.2266, 0.7942], ["Al", 0.8535, 0.863, 0.6495], ["Al", 0.3498, 0.1149, 0.8429], ["O", 0.6427, 0.5881, 0.7167], ["O", 0.4882, 0.3285, 0.6877], ["O", 0.4839, 0.1939, 0.7818], ["Al", 0.4121, 0.3515, 0.8843], ["Al", 0.3827, 0.3827, 0.7643], ["O", 0.0757, 0.9828, 0.9618], ["O", 0.6669, 0.3551, 0.9607], ["Al", 0.7198, 0.5994, 0.7531], ["O", 0.3348, 0.639, 0.6386], ["O", 0.4133, 0.2376, 0.9118], ["O", 0.2146, 0.0491, 0.8697], ["Al", 0.1957, 0.3464, 0.9195], ["O", 0.7489, 0.443, 0.7494], ["O", 0.7094, 0.0157, 0.7731], ["O", 0.7967, 0.8259, 0.6851], ["Al", 0.8233, 0.1318, 0.888], ["Al", 0.8419, 0.2082, 0.6745], ["O", 0.1455, 0.8796, 0.638], ["O", 0.7661, 0.7745, 0.7712], ["Al", 0.4734, 0.4645, 0.7057], ["Al", 0.6983, 0.6344, 0.8974], ["O", 0.9811, 0.5401, 0.6405], ["Al", 0.4631, 0.5937, 0.9399], ["O", 0.7365, 0.2557, 0.7845]]}, "structure_after_r2scan": {"lattice_angstrom": [[9.567, 5.524, 0.0], [-9.567, 5.524, 0.0], [0.0, 0.0, 46.686]], "sites_fractional": [["Ga", 0.9977, 0.5039, 0.6022], ["Ga", 0.1627, 0.8417, 0.6004], ["Ga", 0.0011, 0.006, 0.5996], ["Ga", 0.1648, 0.3327, 0.6006], ["Ga", 0.3306, 0.6664, 0.6001], ["Ga", 0.3377, 0.1676, 0.5983], ["Ga", 0.4992, 0.5007, 0.5984], ["Ga", 0.6645, 0.839, 0.6013], ["Ga", 0.4859, 0.9923, 0.6038], ["Ga", 0.6696, 0.3372, 0.6006], ["Ga", 0.8343, 0.6724, 0.599], ["Ga", 0.8298, 0.1709, 0.6026], ["N", 0.1645, 0.6714, 0.5884], ["N", 0.3304, 0.9992, 0.5858], ["N", 0.1695, 0.1694, 0.5871], ["N", 0.3301, 0.4994, 0.5865], ["N", 0.4977, 0.8342, 0.5878], ["N", 0.5035, 0.3363, 0.5859], ["N", 0.6642, 0.671, 0.5873], ["N", 0.8323, 0.0059, 0.5874], ["N", 0.6572, 0.1627, 0.589], ["N", 0.8332, 0.5033, 0.5867], ["N", 0.9992, 0.8404, 0.5852], ["N", 1.0, 0.3378, 0.5881], ["Ga", 0.1659, 0.6673, 0.546], ["Ga", 0.3334, 0.9992, 0.5449], ["Ga", 0.1669, 0.1669, 0.5451], ["Ga", 0.3325, 0.4997, 0.545], ["Ga", 0.5001, 0.8342, 0.5458], ["Ga", 0.5011, 0.3337, 0.5447], ["Ga", 0.6666, 0.6679, 0.5453], ["Ga", 0.8331, 0.0011, 0.5456], ["Ga", 0.6645, 0.1652, 0.5465], ["Ga", 0.8335, 0.5002, 0.5452], ["Ga", 0.0006, 0.8346, 0.5445], ["Ga", 0.9998, 0.3341, 0.546], ["N", 0.0, 0.5, 0.5316], ["N", 0.1667, 0.8333, 0.5316], ["N", 0.0, 0.0, 0.5316], ["N", 0.1667, 0.3333, 0.5316], ["N", 0.3333, 0.6667, 0.5316], ["N", 0.3333, 0.1667, 0.5316], ["N", 0.5, 0.5, 0.5316], ["N", 0.6667, 0.8333, 0.5316], ["N", 0.5, 0.0, 0.5316], ["N", 0.6667, 0.3333, 0.5316], ["N", 0.8333, 0.6667, 0.5316], ["N", 0.8333, 0.1667, 0.5316], ["Ga", 0.0, 0.5, 0.4897], ["Ga", 0.1667, 0.8333, 0.4897], ["Ga", 0.0, 0.0, 0.4897], ["Ga", 0.1667, 0.3333, 0.4897], ["Ga", 0.3333, 0.6667, 0.4897], ["Ga", 0.3333, 0.1667, 0.4897], ["Ga", 0.5, 0.5, 0.4897], ["Ga", 0.6667, 0.8333, 0.4897], ["Ga", 0.5, 0.0, 0.4897], ["Ga", 0.6667, 0.3333, 0.4897], ["Ga", 0.8333, 0.6667, 0.4897], ["Ga", 0.8333, 0.1667, 0.4897], ["N", 0.1667, 0.6667, 0.476], ["N", 0.3333, 1.0, 0.476], ["N", 0.1667, 0.1667, 0.476], ["N", 0.3333, 0.5, 0.476], ["N", 0.5, 0.8333, 0.476], ["N", 0.5, 0.3333, 0.476], ["N", 0.6667, 0.6667, 0.476], ["N", 0.8333, 1.0, 0.476], ["N", 0.6667, 0.1667, 0.476], ["N", 0.8333, 0.5, 0.476], ["N", 0.0, 0.8333, 0.476], ["N", 1.0, 0.3333, 0.476], ["Ga", 0.1667, 0.6667, 0.4341], ["Ga", 0.3333, 1.0, 0.4341], ["Ga", 0.1667, 0.1667, 0.4341], ["Ga", 0.3333, 0.5, 0.4341], ["Ga", 0.5, 0.8333, 0.4341], ["Ga", 0.5, 0.3333, 0.4341], ["Ga", 0.6667, 0.6667, 0.4341], ["Ga", 0.8333, 1.0, 0.4341], ["Ga", 0.6667, 0.1667, 0.4341], ["Ga", 0.8333, 0.5, 0.4341], ["Ga", 0.0, 0.8333, 0.4341], ["Ga", 1.0, 0.3333, 0.4341], ["N", 0.0, 0.5, 0.4204], ["N", 0.1667, 0.8333, 0.4204], ["N", 0.0, 0.0, 0.4204], ["N", 0.1667, 0.3333, 0.4204], ["N", 0.3333, 0.6667, 0.4204], ["N", 0.3333, 0.1667, 0.4204], ["N", 0.5, 0.5, 0.4204], ["N", 0.6667, 0.8333, 0.4204], ["N", 0.5, 0.0, 0.4204], ["N", 0.6667, 0.3333, 0.4204], ["N", 0.8333, 0.6667, 0.4204], ["N", 0.8333, 0.1667, 0.4204], ["Ga", 0.0, 0.5, 0.3785], ["Ga", 0.1667, 0.8333, 0.3785], ["Ga", 0.0, 0.0, 0.3785], ["Ga", 0.1667, 0.3333, 0.3785], ["Ga", 0.3333, 0.6667, 0.3785], ["Ga", 0.3333, 0.1667, 0.3785], ["Ga", 0.5, 0.5, 0.3785], ["Ga", 0.6667, 0.8333, 0.3785], ["Ga", 0.5, 0.0, 0.3785], ["Ga", 0.6667, 0.3333, 0.3785], ["Ga", 0.8333, 0.6667, 0.3785], ["Ga", 0.8333, 0.1667, 0.3785], ["N", 0.1667, 0.6667, 0.3648], ["N", 0.3333, 1.0, 0.3648], ["N", 0.1667, 0.1667, 0.3648], ["N", 0.3333, 0.5, 0.3648], ["N", 0.5, 0.8333, 0.3648], ["N", 0.5, 0.3333, 0.3648], ["N", 0.6667, 0.6667, 0.3648], ["N", 0.8333, 1.0, 0.3648], ["N", 0.6667, 0.1667, 0.3648], ["N", 0.8333, 0.5, 0.3648], ["N", 0.0, 0.8333, 0.3648], ["N", 1.0, 0.3333, 0.3648], ["H", 0.3333, 1.0, 0.3429], ["H", 0.1667, 0.1667, 0.3429], ["H", 0.3333, 0.5, 0.3429], ["H", 0.5, 0.8333, 0.3429], ["H", 0.6667, 0.6667, 0.3429], ["H", 0.6667, 0.1667, 0.3429], ["H", 0.8333, 0.5, 0.3429], ["H", 0.0, 0.8333, 0.3429], ["H", 1.0, 0.3333, 0.3429], ["Ga", 0.9946, 0.4964, 0.9994], ["Ga", 0.1688, 0.8276, 0.9998], ["Ga", 0.012, 0.9965, 0.9986], ["Ga", 0.1616, 0.3304, 0.9973], ["Ga", 0.3363, 0.6616, 0.9995], ["Ga", 0.3361, 0.1693, 0.0008], ["Ga", 0.5029, 0.4963, 0.0025], ["Ga", 0.6736, 0.8339, 0.0011], ["Ga", 0.4984, 0.9968, 0.0016], ["Ga", 0.667, 0.3322, 0.9999], ["Ga", 0.8415, 0.6658, 0.0001], ["Ga", 0.8337, 0.1636, 0.0035], ["N", 0.1675, 0.6582, 0.0133], ["N", 0.3334, 0.999, 0.0136], ["N", 0.1679, 0.1697, 0.013], ["N", 0.3306, 0.4941, 0.0129], ["N", 0.5023, 0.8298, 0.0139], ["N", 0.5026, 0.3312, 0.0154], ["N", 0.6729, 0.6674, 0.0134], ["N", 0.843, 0.9993, 0.0138], ["N", 0.6647, 0.1636, 0.0142], ["N", 0.8321, 0.4971, 0.0147], ["N", 0.0052, 0.8304, 0.0147], ["N", 0.0004, 0.3324, 0.0138], ["Ga", 0.1665, 0.6652, 0.0551], ["Ga", 0.3328, 0.9998, 0.0555], ["Ga", 0.1663, 0.1676, 0.0549], ["Ga", 0.3317, 0.4987, 0.0551], ["Ga", 0.5, 0.8325, 0.0557], ["Ga", 0.5006, 0.3327, 0.0562], ["Ga", 0.6685, 0.6671, 0.0555], ["Ga", 0.8356, 0.9997, 0.0556], ["Ga", 0.6658, 0.1669, 0.056], ["Ga", 0.8332, 0.4998, 0.0557], ["Ga", 0.0007, 0.8331, 0.0557], ["Ga", 0.0013, 0.3344, 0.0555], ["N", 0.0, 0.5, 0.0693], ["N", 0.1667, 0.8333, 0.0693], ["N", 0.0, 0.0, 0.0693], ["N", 0.1667, 0.3333, 0.0693], ["N", 0.3333, 0.6667, 0.0693], ["N", 0.3333, 0.1667, 0.0693], ["N", 0.5, 0.5, 0.0693], ["N", 0.6667, 0.8333, 0.0693], ["N", 0.5, 0.0, 0.0693], ["N", 0.6667, 0.3333, 0.0693], ["N", 0.8333, 0.6667, 0.0693], ["N", 0.8333, 0.1667, 0.0693], ["Ga", 0.0, 0.5, 0.1113], ["Ga", 0.1667, 0.8333, 0.1113], ["Ga", 0.0, 0.0, 0.1113], ["Ga", 0.1667, 0.3333, 0.1113], ["Ga", 0.3333, 0.6667, 0.1113], ["Ga", 0.3333, 0.1667, 0.1113], ["Ga", 0.5, 0.5, 0.1113], ["Ga", 0.6667, 0.8333, 0.1113], ["Ga", 0.5, 0.0, 0.1113], ["Ga", 0.6667, 0.3333, 0.1113], ["Ga", 0.8333, 0.6667, 0.1113], ["Ga", 0.8333, 0.1667, 0.1113], ["N", 0.1667, 0.6667, 0.125], ["N", 0.3333, 1.0, 0.125], ["N", 0.1667, 0.1667, 0.125], ["N", 0.3333, 0.5, 0.125], ["N", 0.5, 0.8333, 0.125], ["N", 0.5, 0.3333, 0.125], ["N", 0.6667, 0.6667, 0.125], ["N", 0.8333, 1.0, 0.125], ["N", 0.6667, 0.1667, 0.125], ["N", 0.8333, 0.5, 0.125], ["N", 0.0, 0.8333, 0.125], ["N", 1.0, 0.3333, 0.125], ["Ga", 0.1667, 0.6667, 0.1669], ["Ga", 0.3333, 1.0, 0.1669], ["Ga", 0.1667, 0.1667, 0.1669], ["Ga", 0.3333, 0.5, 0.1669], ["Ga", 0.5, 0.8333, 0.1669], ["Ga", 0.5, 0.3333, 0.1669], ["Ga", 0.6667, 0.6667, 0.1669], ["Ga", 0.8333, 1.0, 0.1669], ["Ga", 0.6667, 0.1667, 0.1669], ["Ga", 0.8333, 0.5, 0.1669], ["Ga", 0.0, 0.8333, 0.1669], ["Ga", 1.0, 0.3333, 0.1669], ["N", 0.0, 0.5, 0.1806], ["N", 0.1667, 0.8333, 0.1806], ["N", 0.0, 0.0, 0.1806], ["N", 0.1667, 0.3333, 0.1806], ["N", 0.3333, 0.6667, 0.1806], ["N", 0.3333, 0.1667, 0.1806], ["N", 0.5, 0.5, 0.1806], ["N", 0.6667, 0.8333, 0.1806], ["N", 0.5, 0.0, 0.1806], ["N", 0.6667, 0.3333, 0.1806], ["N", 0.8333, 0.6667, 0.1806], ["N", 0.8333, 0.1667, 0.1806], ["Ga", 0.0, 0.5, 0.2225], ["Ga", 0.1667, 0.8333, 0.2225], ["Ga", 0.0, 0.0, 0.2225], ["Ga", 0.1667, 0.3333, 0.2225], ["Ga", 0.3333, 0.6667, 0.2225], ["Ga", 0.3333, 0.1667, 0.2225], ["Ga", 0.5, 0.5, 0.2225], ["Ga", 0.6667, 0.8333, 0.2225], ["Ga", 0.5, 0.0, 0.2225], ["Ga", 0.6667, 0.3333, 0.2225], ["Ga", 0.8333, 0.6667, 0.2225], ["Ga", 0.8333, 0.1667, 0.2225], ["N", 0.1667, 0.6667, 0.2362], ["N", 0.3333, 1.0, 0.2362], ["N", 0.1667, 0.1667, 0.2362], ["N", 0.3333, 0.5, 0.2362], ["N", 0.5, 0.8333, 0.2362], ["N", 0.5, 0.3333, 0.2362], ["N", 0.6667, 0.6667, 0.2362], ["N", 0.8333, 1.0, 0.2362], ["N", 0.6667, 0.1667, 0.2362], ["N", 0.8333, 0.5, 0.2362], ["N", 0.0, 0.8333, 0.2362], ["N", 1.0, 0.3333, 0.2362], ["H", 0.3333, 1.0, 0.2581], ["H", 0.1667, 0.1667, 0.2581], ["H", 0.3333, 0.5, 0.2581], ["H", 0.5, 0.8333, 0.2581], ["H", 0.6667, 0.6667, 0.2581], ["H", 0.6667, 0.1667, 0.2581], ["H", 0.8333, 0.5, 0.2581], ["H", 0.0, 0.8333, 0.2581], ["H", 1.0, 0.3333, 0.2581], ["Al", 0.8238, 0.4466, 0.6638], ["Al", 0.5628, 0.723, 0.8501], ["O", 0.9178, 0.0571, 0.8734], ["O", 0.693, 0.8615, 0.6409], ["O", 0.5886, 0.6946, 0.9181], ["O", 0.5201, 0.8535, 0.8617], ["Al", 0.5653, 0.0783, 0.7768], ["Al", 0.9286, 0.8676, 0.7553], ["O", 0.3447, 0.319, 0.7289], ["Al", 0.8379, 0.9049, 0.8486], ["O", 0.8665, 0.8017, 0.9184], ["O", 0.211, 0.3003, 0.8767], ["O", 0.078, 0.923, 0.7759], ["O", 0.2027, 0.1106, 0.6789], ["O", 0.3699, 0.6735, 0.9583], ["O", 0.896, 0.279, 0.9091], ["O", 0.8732, 0.2341, 0.7395], ["O", 0.1963, 0.7433, 0.6768], ["O", 0.1175, 0.1516, 0.9183], ["O", 0.4052, 0.2819, 0.8471], ["O", 0.55, 0.4618, 0.7711], ["O", 0.1718, 0.9305, 0.9187], ["O", 0.3666, 0.6061, 0.8698], ["Al", 0.658, 0.8729, 0.6801], ["O", 0.4883, 0.8067, 0.6871], ["O", 0.2835, 0.4553, 0.7755], ["Al", 0.6701, 0.013, 0.9493], ["O", 0.7169, 0.1382, 0.8607], ["Al", 0.2037, 0.4523, 0.8631], ["Al", 0.0441, 0.7045, 0.6592], ["O", 0.2138, 0.7676, 0.8667], ["Al", 0.1241, 0.6529, 0.8369], ["O", 0.6973, 0.8597, 0.8251], ["O", 0.5601, 0.4909, 0.874], ["O", 0.4196, 0.0353, 0.8642], ["O", 0.7204, 0.7558, 0.8701], ["O", 0.7519, 0.0423, 0.6939], ["Al", 0.355, 0.5716, 0.8053], ["O", 0.5065, 0.9806, 0.8115], ["O", 0.5022, 0.9719, 0.961], ["Al", 0.2314, 0.1001, 0.9349], ["Al", 0.634, 0.3455, 0.7848], ["O", 0.9867, 0.0258, 0.64], ["Al", 0.743, 0.8488, 0.9262], ["O", 0.9269, 0.551, 0.9107], ["O", 0.6975, 0.8748, 0.962], ["O", 0.367, 0.4339, 0.9189], ["Al", 0.356, 0.775, 0.6643], ["O", 0.4803, 0.733, 0.7862], ["Al", 0.5009, 0.3285, 0.6517], ["O", 0.0002, 0.2101, 0.6874], ["O", 0.8849, 0.611, 0.6816], ["Al", 0.3606, 0.755, 0.8792], ["O", 0.9411, 0.003, 0.7352], ["Al", 0.9945, 0.4625, 0.8933], ["O", 0.3549, 0.2001, 0.9623], ["Al", 0.5566, 0.0174, 0.8479], ["O", 0.8003, 0.3253, 0.6913], ["Al", 0.5489, 0.45, 0.8362], ["O", 0.3819, 0.0376, 0.6926], ["Al", 0.8032, 0.6815, 0.7029], ["O", 0.829, 0.2178, 0.6394], ["Al", 0.0685, 0.8723, 0.8123], ["O", 0.0598, 0.4922, 0.8574], ["Al", 0.4139, 0.008, 0.7289], ["O", 0.589, 0.134, 0.7355], ["O", 0.025, 0.704, 0.8192], ["O", 0.8126, 0.162, 0.9636], ["O", 0.501, 0.578, 0.8257], ["O", 0.3998, 0.915, 0.7612], ["Al", 0.9005, 0.113, 0.7195], ["O", 0.9861, 0.9372, 0.8326], ["Al", 0.9474, 0.311, 0.9463], ["Al", 0.3258, 0.1689, 0.7078], ["O", 0.5008, 0.4931, 0.964], ["O", 0.8647, 0.7219, 0.6364], ["O", 0.2943, 0.0651, 0.7391], ["Al", 0.8379, 0.1772, 0.7772], ["Al", 0.0962, 0.1115, 0.8801], ["O", 0.2522, 0.2206, 0.7856], ["Al", 0.512, 0.3525, 0.9417], ["O", 0.7231, 0.9942, 0.9151], ["O", 0.1838, 0.3257, 0.6408], ["Al", 0.8168, 0.5042, 0.9412], ["O", 0.1941, 0.8025, 0.9622], ["Al", 0.013, 0.8228, 0.9401], ["O", 0.2673, 0.6782, 0.8137], ["Al", 0.2634, 0.9275, 0.887], ["Al", 0.7487, 0.2929, 0.7316], ["Al", 0.2729, 0.0731, 0.7776], ["O", 0.3659, 0.5052, 0.6881], ["O", 0.4699, 0.4619, 0.6374], ["O", 0.1141, 0.3302, 0.9569], ["Al", 0.1577, 0.3047, 0.7973], ["O", 0.2215, 0.4195, 0.8267], ["Al", 0.3896, 0.8238, 0.793], ["Al", 0.6643, 0.8391, 0.7879], ["O", 0.9383, 0.4501, 0.9615], ["Al", 0.3012, 0.0016, 0.6588], ["O", 0.8838, 0.7132, 0.7356], ["O", 0.1476, 0.4624, 0.9046], ["O", 0.4076, 0.9277, 0.6403], ["Al", 0.3439, 0.8188, 0.9464], ["O", 0.6684, 0.4308, 0.8173], ["O", 0.668, 0.4958, 0.9226], ["O", 0.6734, 0.3776, 0.6407], ["Al", 0.0996, 0.1708, 0.6637], ["O", 0.3616, 0.8457, 0.9102], ["O", 0.2549, 0.997, 0.8135], ["Al", 0.3333, 0.4869, 0.6532], ["O", 0.8924, 0.6688, 0.962], ["O", 0.3843, 0.1634, 0.6365], ["O", 0.9835, 0.2107, 0.7948], ["Al", 0.8487, 0.8573, 0.6501], ["Al", 0.3327, 0.1028, 0.8432], ["O", 0.6337, 0.5764, 0.717], ["O", 0.4817, 0.3205, 0.6879], ["O", 0.4714, 0.1787, 0.7823], ["Al", 0.3985, 0.3408, 0.8845], ["Al", 0.3719, 0.367, 0.7649], ["O", 0.0695, 0.9776, 0.9624], ["O", 0.6596, 0.3508, 0.961], ["Al", 0.7092, 0.5851, 0.7535], ["O", 0.3322, 0.6362, 0.6392], ["O", 0.4021, 0.2288, 0.9121], ["O", 0.1978, 0.0379, 0.8701], ["Al", 0.1848, 0.338, 0.9196], ["O", 0.7379, 0.4292, 0.7502], ["O", 0.6987, 0.0019, 0.7735], ["O", 0.7885, 0.816, 0.6854], ["Al", 0.8098, 0.1226, 0.8874], ["Al", 0.8404, 0.2019, 0.6751], ["O", 0.1419, 0.873, 0.6392], ["O", 0.7548, 0.7606, 0.7717], ["Al", 0.4638, 0.4532, 0.7065], ["Al", 0.6828, 0.6231, 0.8974], ["O", 0.9768, 0.5346, 0.6408], ["Al", 0.4509, 0.5844, 0.9401], ["O", 0.7247, 0.241, 0.7852]]}, "definitions": "The barrier for holes is the channel's valence edge less the insulator's, and that for electrons is the insulator's conduction edge less the channel's. By our own rule, the glass's valence edge passes over one filled level for every 20 anions, which in oxides usually puts it 0.2 to 0.7 eV under the highest, and with nitrogen can put it further. Its conduction edge passes over up to as many empty levels that are spread over fewer than ten atoms.", "notes_on_the_results": {"known_limit": "Against 12 measured cases on GaN and SiC, ten of this method's conduction edges were within about 0.8 eV, as often high as low. MgO's was about 3 eV too low, and that of an oxide of Al and Ti 1.5 eV too high. So a change in the barrier for electrons between insulators was no better than predicting none. "}, "run_times": ["r²SCAN and HSE06 on the channel's crystal (4 atoms): 11 s on 16 vCPUs (Intel Xeon).", "melt, quench and vibrations of the glass with PET-MAD, 6 runs (125 atoms): 1,840 to 2,189 s each on 4 vCPUs (Intel Xeon).", "r²SCAN relaxation of the glass in the DFT code, 6 runs (125 atoms): 111 to 282 s each on 16 vCPUs (AMD EPYC, Intel Xeon).", "levels of the glass in the DFT code, once with HSE06 and twice with dielectric-dependent PBE0, 6 runs (125 atoms): 141 to 354 s each on 16 vCPUs (AMD EPYC, Intel Xeon).", "melt and quench of the insulator on the channel with PET-MAD, 10 runs (307 atoms): 891 to 2,521 s each on 16 vCPUs (AMD EPYC, Intel Xeon).", "r²SCAN relaxation of the stack in the DFT code, 10 runs (397 atoms): 236 to 641 s each on 16 vCPUs (AMD EPYC, Intel Xeon)."]}